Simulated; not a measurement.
{"formula": "Y2PtGa", "space_group": "P4/mmm", "property": "plasma frequency and Fermi velocity", "method": {"name": "r²SCAN", "program": "The DFT code and BoltzTraP2 26.3.1", "known_error": "In our tests on 28 metals, its plasma frequencies missed the measured ones by 13% in the median and were mostly too high, most of all in the magnets Fe and FeSn, at 1.7 and 2.6 times the measured."}, "notes": ["BoltzTraP2 interpolated the bands from 224 irreducible k-points. The sums over the Fermi surface are at 300 K, without spin–orbit coupling. The plasma frequency is Drude's, unscreened. All electrons are taken to have one mean free path λ, which isn't calculated. Correlations that make electrons heavier are left out."], "values": {"plasma_frequency_eV": 4.3, "rms_fermi_velocity_1e5_m_per_s": 5.98, "resistivity_times_mean_free_path_1e-16_ohm_m2": 16.9, "lowest_plasma_frequency_eV": 3.52, "highest_plasma_frequency_eV": 4.64, "resistivity_times_mean_free_path_along_best_axis_1e-16_ohm_m2": 14.6, "resistivity_times_mean_free_path_along_worst_axis_1e-16_ohm_m2": 25.1}, "structure": {"cell": {"a": 3.545, "c": 7.001}, "sites": [["Y", "2g", 0, 0, 0.2396], ["Pt", "1c", 0.5, 0.5, 0], ["Ga", "1d", 0.5, 0.5, 0.5]], "relaxed_in": "r²SCAN", "starting_structure": "a calculated one from the Alexandria database"}, "ground_state": {"method": "r²SCAN", "program": "dft", "energy_above_hull_meV_per_atom": 92, "magnetic_order": "none"}, "notes_on_the_results": {"notes": ["The plasma frequency is 4.64 eV in the ab plane and 3.52 along c, with a root mean square of 4.30. On their own k-mesh, these sums have 0.44 states per eV and atom at the Fermi level.", "The resistivity times λ is 14.6 × 10⁻¹⁶ Ω m² in the ab plane and 25.1 along c, with a harmonic mean of 16.9.", "The remaining notes are on the crystal's structure and ground state.", "Another structure of this formula, one from Alexandria in space group P2_1/m, lies 64 meV per atom below the crystal."]}, "run_times": {"this_property": ["r²SCAN single point with band energies, 3 runs (4 atoms, 486 k-points): from 13 s (bands at 90 k-points) to 21 s (bands at 320 k-points) on 4 vCPUs (Intel Xeon), summing to 50 s.", "BoltzTraP2, band interpolation and Boltzmann transport, 2 runs (4 atoms, 5 bands): 9 s (90 irreducible k-points) and 10 s (224 irreducible k-points) on 4 vCPUs (AMD EPYC).", "Together these used 4.6 vCPU-minutes."]}}